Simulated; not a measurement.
{"formula": "SrLaSi4N7", "space_group": "P6_3mc", "property": "spin–orbit splittings at the band edges", "method": {"name": "r²SCAN with spin–orbit coupling", "program": "dft", "known_error": "In our tests on 11 semiconductors with no atom heavier than tellurium, r²SCAN's split-off energies were typically 5% under the measured ones (in Carrier and Wei, arXiv:cond-mat/0403409), while its gaps are usually too narrow, and its spin splittings have had only one test against measurement (Sakano et al., arXiv:1205.3005)."}, "notes": ["The bands, and so the gap, were made self-consistent with spin–orbit coupling, with no atom moved.", "The remaining notes are on the crystal's structure and ground state.", "The gap in r²SCAN is typically 20 to 30% too narrow, by our tests."], "values": {"r²SCAN_gap_without_the_coupling_eV": 2.94, "r²SCAN_gap_with_the_coupling_eV": 2.94, "valence_top_at": "M", "conduction_bottom_at": "Γ", "valence_spin_splitting_meV": 0, "valence_spin_splitting_coefficient_α_eV_Å": "under 0.05", "conduction_spin_splitting_meV": 0, "conduction_spin_splitting_coefficient_α_eV_Å": "under 0.05"}, "structure": {"cell": {"a": 6.14, "c": 10.067}, "sites": [["Sr", "2b", "1/3", "2/3", 0], ["La", "2b", "1/3", "2/3", 0.363], ["Si", "2a", 0, 0, 0.4424], ["Si", "6c", 0.1744, 0.8256, 0.671], ["N", "2a", 0, 0, 0.253], ["N", "6c", 0.1483, 0.8517, 0.5041], ["N", "6c", 0.4849, 0.5151, 0.717]], "relaxed_in": "r²SCAN", "starting_structure": "a guess, made by putting other elements into another crystal's structure, and relaxing or resizing it with learned potentials"}, "ground_state": {"method": "r²SCAN", "program": "dft", "energy_above_hull_meV_per_atom": 115, "magnetic_order": "none"}, "notes_on_the_results": {"notes": ["Without the coupling, neither edge is a threefold level that lies clear of the other bands, so no split-off energy is given.", "Spins at the valence edge: the band's two branches lie within 1 meV of each other. Near M they have no splitting that is linear in k, or one with a coefficient under 0.05 eV Å.", "Spins at the conduction edge: the band's two branches lie within 1 meV of each other. Near Γ they have no splitting that is linear in k, or one with a coefficient under 0.05 eV Å. The fit gives about 0.013, which is too small to be resolved here."]}, "run_times": {"this_property": ["r²SCAN+SOC single point with band energies (26 atoms, 48 k-points, with a search for the band edges over many further k-points): 53 s on 16 vCPUs (AMD EPYC)."]}}